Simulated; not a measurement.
{"material": "Rh(111) on SiO₂(111) (α-cristobalite structure)", "family": "metal films on oxides and halides", "design": {"metal": "Rh(111)", "substrate": "cristobalite-SiO2(111)"}, "interface": "Rh(111) on SiO₂(111) (α-cristobalite structure)", "metal_structure": "fcc", "model": "A clean film on a clean face, at 0 K. It is strained to a common cell with at least six of its atoms to a layer, and never to a smaller one or a multiple of that, even where the two lattices match, so it usually meets the face at many different sites. The work of adhesion is the work to part them, or twice the metal's surface energy if that is less. The contact angle follows from it by the Young–Dupré equation.", "method": "r²SCAN+rVV10 with PAW, in the DFT code. The learned potential PET-MAD searched for the face's reconstruction and the film's placing, and DFT relaxed the lowest that it found, with the ceramic's lower half held and the film's outer layers rigid. There is no dipole correction. The film was laid on two reconstructions. The first is from a search of the face's smallest cell, and the second is the lowest that fits this cell from further searches, of larger cells too. The work is counted from the more stable interface, which is the second, to the lower of the two bare slabs and of the two free films. The structures, the distances and the work before the sides relax are that interface's. Each material's crystal, the ceramic's surface energy and the metal's were calculated once beforehand, and aren't among this design's timed runs. The crystals are from the DFT code, and a surface energy whose method isn't given above is from the DFT code.", "check_against_measurements": {"summary": "The work of adhesion was compared with published wetting, mostly read at second hand (Harding 1970, Ogino 1973, Li 1992, Gladkikh 2015, and others). Nearly all is of liquid drops, whose works were divided by 0.78, the median ratio of the liquids' measured tensions to the calculated surface energies. On 46 pairs, changes were 0.73 J/m² off, against 0.84 for predicting none, but changes of substrate alone were no better than predicting none, and Fe, Co and Ni on silica came out about 1 J/m² too low. So the least change is supported only for a change of metal. A single contact angle, fitted to all pairs, does better, at 0.60. Pairs that reacted in the laboratory were left out, though some are allowed here, such as Ti on MgO. The angle was not scored, and the height and the barrier are unchecked. Three pairs that were found later, on Y₂O₃ and BaTiO₃, were missed by 0.4 to 0.6 J/m², and leave those figures nearly as they are. Only 16 of the listed crystals were compared, so the rest are unchecked, as are films of Sb, Bi and compounds.", "properties": {"work of adhesion": {"bar": "missed, with an error in a change of 0.73 J/m² where at most 0.45 was allowed, and 73% of signs right where 80% were needed", "least_change_taken_as_resolved": "0.8 J/m²"}}, "failed": {"a work of adhesion's change between two substrates": "an error in a change of 0.68 J/m², against a bar of 0.45 and 0.60 for predicting no change"}}, "caution": "Some of these results are doubtful; see the notes after them.", "work_of_adhesion_J_per_m2": 0.33, "work_to_part_J_per_m2": 0.33, "work_to_part_before_sides_relax_J_per_m2": 0.33, "work_to_part_by_PET_MAD_J_per_m2": 0.06, "given_back_as_sides_relax_J_per_m2": {"film": 0.0, "ceramic": 0.0}, "contact_angle_degrees": 151, "metal_surface_energy_J_per_m2": 2.67, "ceramic_surface_energy_mean_of_both_faces_J_per_m2": null, "first_layer_above_highest_ceramic_atom_angstrom": 2.68, "first_layer_to_nearest_ceramic_atom": {"Rh–Si": {"least_angstrom": 3.63, "mean_angstrom": 4.08, "film_atoms": 17, "film_atoms_near_the_least": 9, "near_means_within_angstrom": 0.35}, "Rh–O": {"least_angstrom": 2.67, "mean_angstrom": 3.42, "film_atoms": 17, "film_atoms_near_the_least": 4, "near_means_within_angstrom": 0.35}}, "in_the_top_angstrom_of_a_cell_of_the_bare_face": "6 O and 4 Si, over the 2 cells that the film spans, for the reconstruction under the film", "area_angstrom2": 105.0, "film_principal_strains": [0.0235, -0.0286], "angle_as_laid_between_film_shortest_in_plane_bond_and_face_shortest_repeat_degrees": 20.1, "k_mesh": [4, 2, 1], "electron_barrier_with_HSE06_edges_eV": 3.03, "ceramic_HSE06_gap_on_its_mesh_eV": 7.63, "barrier_range_over_the_middle_atoms_eV": 0.49, "barrier_definition": "The bulk's HSE06 conduction edge, lined up on the electrostatic potential at the slab's middle atoms, less the slab's r²SCAN+rVV10 Fermi level. The range is the span of those atoms' line-ups. That span is between single sites of a thin, relaxed slab, and isn't the mean's error. In 173 test designs the innermost atoms alone moved the mean by at most about 0.25 eV.", "crystals": ["SiO₂ is indexed in P41212, with a = 4.897 Å, c = 6.746 Å, as DFT relaxed it. It started from the Crystallography Open Database's entry 9009686, which PET-MAD relaxed first."], "structure_relaxed_by_PET_MAD": {"cell_angstrom": [[6.925, 0.0, 0.0], [0.0, 15.165, 0.0], [0.0, 0.0, 31.909]], "elements": ["Si", "Si", "O", "O", "O", "O", "O", "O", "Si", "Si", "O", "O", "O", "O", "O", "O", "Si", "Si", "O", "O", "Si", "Si", "O", "O", "Si", "Si", "O", "O", "O", "O", "O", "O", "Si", "Si", "O", "O", "O", "O", "O", "O", "Si", "Si", "O", "O", "Si", "Si", "O", "O", "Si", "Si", "O", "O", "O", "O", "O", "O", "Si", "Si", "O", "O", "O", "O", "O", "O", "Si", "Si", "O", "O", "Si", "Si", "O", "O", "Si", "Si", "O", "O", "O", "O", "O", "O", "Si", "Si", "O", "O", "O", "O", "O", "O", "Si", "Si", "O", "O", "Si", "Si", "O", "O", "Rh", "Rh", "Rh", "Rh", "Rh", "Rh", "Rh", "Rh", "Rh", "Rh", "Rh", "Rh", "Rh", "Rh", "Rh", "Rh", "Rh", "Rh", "Rh", "Rh", "Rh", "Rh", "Rh", "Rh", "Rh", "Rh", "Rh", "Rh", "Rh", "Rh", "Rh", "Rh", "Rh", "Rh", "Rh", "Rh", "Rh", "Rh", "Rh", "Rh", "Rh", "Rh", "Rh", "Rh", "Rh", "Rh", "Rh", "Rh", "Rh", "Rh", "Rh", "Rh", "Rh", "Rh", "Rh", "Rh", "Rh", "Rh", "Rh", "Rh", "Rh", "Rh", "Rh", "Rh", "Rh", "Rh", "Rh", "Rh"], "positions_angstrom": [[4.87, 2.553, 6.587], [1.407, 10.136, 6.587], [4.514, 3.784, 5.529], [1.052, 11.367, 5.529], [6.15, 6.009, 5.5], [2.687, 13.591, 5.5], [5.914, 1.303, 6.311], [2.451, 8.885, 6.311], [4.799, 5.378, 5.773], [1.336, 12.96, 5.773], [3.436, 1.876, 6.882], [6.899, 9.458, 6.882], [5.54, 3.483, 7.754], [2.077, 11.066, 7.754], [3.511, 6.26, 6.253], [0.048, 13.843, 6.253], [3.191, 7.64, 7.12], [6.654, 0.058, 7.12], [1.288, 3.142, 7.768], [4.75, 10.724, 7.768], [2.195, 1.812, 7.914], [5.657, 9.394, 7.914], [1.179, 0.565, 7.672], [4.642, 8.147, 7.672], [0.019, 3.789, 8.517], [3.481, 11.372, 8.517], [0.3, 5.366, 8.651], [3.763, 12.949, 8.651], [2.214, 7.22, 8.347], [5.677, 14.802, 8.347], [2.909, 1.812, 9.36], [6.372, 9.394, 9.36], [1.39, 6.3, 9.413], [4.853, 13.882, 9.413], [6.722, 3.077, 9.958], [3.26, 10.66, 9.958], [2.387, 5.367, 10.265], [5.85, 12.949, 10.265], [0.516, 7.231, 10.412], [3.979, 14.813, 10.412], [3.456, 1.141, 10.718], [6.918, 8.723, 10.718], [4.715, 4.555, 10.861], [1.253, 12.137, 10.861], [5.622, 3.244, 11.119], [2.16, 10.826, 11.119], [4.715, 1.932, 11.377], [1.253, 9.515, 11.377], [3.463, 5.339, 11.508], [0.0, 12.921, 11.508], [3.954, 6.811, 11.924], [0.482, 14.396, 11.929], [2.324, 1.099, 11.828], [5.785, 8.69, 11.826], [6.332, 3.443, 12.586], [2.865, 11.03, 12.589], [1.428, 0.201, 12.786], [4.892, 7.787, 12.781], [2.634, 4.716, 12.758], [6.105, 12.29, 12.759], [5.785, 6.926, 13.848], [2.311, 14.494, 13.852], [0.566, 1.271, 13.589], [4.011, 8.848, 13.574], [6.824, 2.683, 13.917], [3.359, 10.264, 13.916], [2.099, 6.178, 15.042], [5.566, 13.744, 15.046], [2.284, 4.683, 14.331], [5.754, 12.252, 14.332], [1.005, 3.707, 14.6], [4.475, 11.276, 14.598], [5.787, 7.07, 15.464], [2.32, 14.645, 15.467], [3.365, 0.715, 15.824], [6.835, 8.3, 15.832], [5.595, 2.186, 14.898], [2.137, 9.775, 14.909], [3.666, 4.158, 15.012], [0.208, 11.726, 15.019], [4.729, 1.599, 16.146], [1.271, 9.186, 16.156], [5.788, 5.497, 16.086], [2.326, 13.074, 16.095], [5.541, 0.435, 16.983], [2.089, 8.028, 16.996], [4.597, 3.006, 17.044], [1.142, 10.588, 17.062], [4.463, 4.52, 16.384], [1.003, 12.095, 16.391], [0.861, -0.005, 15.948], [4.326, 7.593, 15.93], [2.944, 6.835, 16.302], [6.402, 14.403, 16.31], [3.417, 5.527, 17.202], [6.87, 13.086, 17.213], [7.822, 2.91, 19.909], [12.305, 2.025, 19.91], [9.853, 1.125, 19.904], [8.222, 5.578, 19.913], [12.718, 4.695, 19.913], [10.261, 3.794, 19.917], [8.64, 8.25, 19.877], [6.191, 7.373, 19.897], [10.676, 6.465, 19.893], [9.049, 10.929, 19.886], [6.596, 10.039, 19.897], [11.085, 9.156, 19.902], [9.456, 13.616, 19.887], [6.999, 12.733, 19.87], [11.484, 11.823, 19.904], [7.419, 15.41, 19.911], [11.885, 14.512, 19.904], [9.326, 2.572, 22.064], [6.879, 1.682, 22.062], [11.361, 0.791, 22.061], [9.734, 5.247, 22.061], [7.29, 4.36, 22.069], [11.771, 3.466, 22.061], [10.146, 7.919, 22.048], [7.699, 7.037, 22.056], [12.179, 6.145, 22.06], [10.544, 10.605, 22.054], [8.107, 9.703, 22.053], [12.587, 8.824, 22.056], [10.954, 13.281, 22.055], [8.506, 12.385, 22.043], [6.071, 11.5, 22.051], [8.917, 15.059, 22.058], [6.474, 14.172, 22.058], [10.83, 2.247, 24.221], [8.386, 1.355, 24.221], [5.941, 0.463, 24.221], [11.237, 4.923, 24.221], [8.793, 4.031, 24.221], [6.349, 3.139, 24.221], [11.645, 7.599, 24.221], [9.2, 6.707, 24.221], [6.756, 5.815, 24.221], [12.052, 10.276, 24.221], [9.608, 9.384, 24.221], [7.164, 8.492, 24.221], [12.459, 12.952, 24.221], [10.015, 12.06, 24.221], [7.571, 11.168, 24.221], [10.422, 14.736, 24.221], [7.978, 13.844, 24.221], [7.842, 2.842, 26.409], [12.324, 1.95, 26.409], [9.879, 1.058, 26.409], [8.25, 5.518, 26.409], [12.731, 4.626, 26.409], [10.287, 3.734, 26.409], [8.657, 8.194, 26.409], [6.213, 7.302, 26.409], [10.694, 6.41, 26.409], [9.065, 10.87, 26.409], [6.62, 9.978, 26.409], [11.102, 9.086, 26.409], [9.472, 13.547, 26.409], [7.028, 12.654, 26.409], [11.509, 11.762, 26.409], [7.435, 15.331, 26.409], [11.916, 14.439, 26.409]]}, "structure_relaxed_by_DFT": {"cell_angstrom": [[6.925, 0.0, 0.0], [0.0, 15.165, 0.0], [0.0, 0.0, 31.909]], "elements": ["Si", "Si", "O", "O", "O", "O", "O", "O", "Si", "Si", "O", "O", "O", "O", "O", "O", "Si", "Si", "O", "O", "Si", "Si", "O", "O", "Si", "Si", "O", "O", "O", "O", "O", "O", "Si", "Si", "O", "O", "O", "O", "O", "O", "Si", "Si", "O", "O", "Si", "Si", "O", "O", "Si", "Si", "O", "O", "O", "O", "O", "O", "Si", "Si", "O", "O", "O", "O", "O", "O", "Si", "Si", "O", "O", "Si", "Si", "O", "O", "Si", "Si", "O", "O", "O", "O", "O", "O", "Si", "Si", "O", "O", "O", "O", "O", "O", "Si", "Si", "O", "O", "Si", "Si", "O", "O", "Rh", "Rh", "Rh", "Rh", "Rh", "Rh", "Rh", "Rh", "Rh", "Rh", "Rh", "Rh", "Rh", "Rh", "Rh", "Rh", "Rh", "Rh", "Rh", "Rh", "Rh", "Rh", "Rh", "Rh", "Rh", "Rh", "Rh", "Rh", "Rh", "Rh", "Rh", "Rh", "Rh", "Rh", "Rh", "Rh", "Rh", "Rh", "Rh", "Rh", "Rh", "Rh", "Rh", "Rh", "Rh", "Rh", "Rh", "Rh", "Rh", "Rh", "Rh", "Rh", "Rh", "Rh", "Rh", "Rh", "Rh", "Rh", "Rh", "Rh", "Rh", "Rh", "Rh", "Rh", "Rh", "Rh", "Rh", "Rh"], "positions_angstrom": [[4.87, 2.553, 6.587], [1.407, 10.136, 6.587], [4.514, 3.784, 5.529], [1.052, 11.367, 5.529], [6.15, 6.009, 5.5], [2.687, 13.591, 5.5], [5.914, 1.303, 6.311], [2.451, 8.885, 6.311], [4.799, 5.378, 5.773], [1.336, 12.96, 5.773], [3.436, 1.876, 6.882], [6.899, 9.458, 6.882], [5.54, 3.483, 7.754], [2.077, 11.066, 7.754], [3.511, 6.26, 6.253], [0.048, 13.843, 6.253], [3.191, 7.64, 7.12], [6.654, 0.058, 7.12], [1.288, 3.142, 7.768], [4.75, 10.724, 7.768], [2.195, 1.812, 7.914], [5.657, 9.394, 7.914], [1.179, 0.565, 7.672], [4.642, 8.147, 7.672], [0.019, 3.789, 8.517], [3.481, 11.372, 8.517], [0.3, 5.366, 8.651], [3.763, 12.949, 8.651], [2.214, 7.22, 8.347], [5.677, 14.802, 8.347], [2.909, 1.812, 9.36], [6.372, 9.394, 9.36], [1.39, 6.3, 9.413], [4.853, 13.882, 9.413], [6.722, 3.077, 9.958], [3.26, 10.66, 9.958], [2.387, 5.367, 10.265], [5.85, 12.949, 10.265], [0.516, 7.231, 10.412], [3.979, 14.813, 10.412], [3.456, 1.141, 10.718], [6.918, 8.723, 10.718], [4.715, 4.555, 10.861], [1.253, 12.137, 10.861], [5.622, 3.244, 11.119], [2.16, 10.826, 11.119], [4.715, 1.932, 11.377], [1.253, 9.515, 11.377], [3.463, 5.339, 11.508], [0.0, 12.921, 11.508], [3.947, 6.818, 11.899], [0.478, 14.402, 11.906], [2.313, 1.099, 11.809], [5.775, 8.688, 11.808], [6.342, 3.454, 12.57], [2.876, 11.04, 12.572], [1.421, 0.202, 12.781], [4.884, 7.786, 12.776], [2.644, 4.698, 12.744], [6.114, 12.274, 12.746], [5.775, 6.926, 13.83], [2.306, 14.499, 13.834], [0.545, 1.273, 13.557], [3.991, 8.85, 13.543], [6.824, 2.691, 13.911], [3.36, 10.27, 13.909], [2.105, 6.183, 15.004], [5.572, 13.746, 15.013], [2.294, 4.681, 14.327], [5.764, 12.249, 14.328], [1.014, 3.703, 14.582], [4.484, 11.271, 14.58], [5.789, 7.075, 15.456], [2.325, 14.65, 15.46], [3.367, 0.728, 15.785], [6.836, 8.314, 15.789], [5.595, 2.199, 14.873], [2.136, 9.783, 14.88], [3.673, 4.156, 14.998], [0.218, 11.726, 15.002], [4.731, 1.607, 16.129], [1.273, 9.193, 16.137], [5.792, 5.501, 16.061], [2.332, 13.077, 16.068], [5.546, 0.44, 16.946], [2.09, 8.033, 16.959], [4.607, 3.012, 17.02], [1.157, 10.594, 17.034], [4.467, 4.528, 16.377], [1.01, 12.102, 16.381], [0.86, -0.0, 15.912], [4.324, 7.602, 15.899], [2.946, 6.84, 16.276], [6.406, 14.405, 16.288], [3.412, 5.534, 17.17], [6.871, 13.091, 17.184], [7.817, 2.907, 19.867], [12.3, 2.019, 19.872], [9.852, 1.118, 19.868], [8.218, 5.578, 19.875], [12.713, 4.692, 19.876], [10.26, 3.787, 19.88], [8.637, 8.245, 19.85], [6.187, 7.369, 19.862], [10.676, 6.458, 19.858], [9.041, 10.928, 19.854], [6.592, 10.036, 19.865], [11.08, 9.152, 19.861], [9.451, 13.613, 19.858], [6.996, 12.732, 19.831], [11.478, 11.826, 19.861], [7.416, 15.406, 19.877], [11.884, 14.51, 19.872], [9.324, 2.575, 22.034], [6.878, 1.685, 22.035], [11.36, 0.795, 22.034], [9.731, 5.251, 22.034], [7.29, 4.357, 22.039], [11.769, 3.471, 22.035], [10.143, 7.923, 22.02], [7.696, 7.038, 22.027], [12.176, 6.146, 22.032], [10.544, 10.605, 22.025], [8.103, 9.708, 22.025], [12.585, 8.823, 22.028], [10.954, 13.281, 22.028], [8.506, 12.388, 22.015], [6.066, 11.502, 22.018], [8.917, 15.061, 22.034], [6.472, 14.174, 22.03], [10.829, 2.248, 24.176], [8.384, 1.356, 24.176], [5.94, 0.464, 24.176], [11.236, 4.924, 24.176], [8.792, 4.032, 24.176], [6.348, 3.14, 24.176], [11.643, 7.6, 24.176], [9.199, 6.708, 24.176], [6.755, 5.816, 24.176], [12.051, 10.276, 24.176], [9.607, 9.384, 24.176], [7.162, 8.492, 24.176], [12.458, 12.952, 24.176], [10.014, 12.06, 24.176], [7.57, 11.168, 24.176], [10.421, 14.737, 24.176], [7.977, 13.845, 24.176], [7.841, 2.842, 26.363], [12.322, 1.95, 26.363], [9.878, 1.058, 26.363], [8.249, 5.519, 26.363], [12.73, 4.627, 26.363], [10.286, 3.735, 26.363], [8.656, 8.195, 26.363], [6.212, 7.303, 26.363], [10.693, 6.411, 26.363], [9.063, 10.871, 26.363], [6.619, 9.979, 26.363], [11.1, 9.087, 26.363], [9.471, 13.547, 26.363], [7.026, 12.655, 26.363], [11.508, 11.763, 26.363], [7.434, 15.331, 26.363], [11.915, 14.439, 26.363]]}, "notes_on_the_results": {"warnings": ["The interface on the other reconstruction lies within 0.1 J/m² of this one, which is too near to tell which would form. It has a height of 2.02 Å. It has a barrier of 4.84 eV.", "The face's reconstructions come from short searches, so the film or the bare face may prefer yet another."], "why_null": "Values of ceramic_surface_energy_mean_of_both_faces_J_per_m2 that aren't known to be sound are left out."}, "run_times": ["search of a film's placings with PET-MAD (164 atoms): 205 s on 16 vCPUs (AMD EPYC).", "r²SCAN+rVV10 relaxation of a slab, 5 runs (68 to 164 atoms): 55 to 437 s each on 16 vCPUs (AMD EPYC, Intel Xeon).", "r²SCAN+rVV10 single point of a bare slab, 2 runs (96 atoms): 41 to 52 s each on 16 vCPUs (AMD EPYC, Intel Xeon).", "r²SCAN+rVV10 single point of a bare film in the DFT code, 2 runs (68 atoms): 82 to 231 s each on 16 vCPUs (Intel Xeon).", "r²SCAN+rVV10 single point of a joined cell, 2 runs (164 atoms): 117 to 375 s each on 16 vCPUs (AMD EPYC, Intel Xeon).", "r²SCAN+rVV10 single point of a crystal (12 atoms): 40 s on 16 vCPUs (Intel Xeon).", "HSE06 single point of a crystal (12 atoms): 16 s on 16 vCPUs (Intel Xeon).", "search of a film's placings with PET-MAD (164 atoms): 86 s on 16 vCPUs (AMD EPYC).", "r²SCAN+rVV10 relaxation of a joined cell (164 atoms): 634 s on 16 vCPUs (AMD EPYC).", "r²SCAN+rVV10 relaxation of a bare slab, 2 runs (96 atoms): 62 to 200 s each on 16 vCPUs (Intel Xeon).", "r²SCAN+rVV10 relaxation of a bare film in the DFT code, 2 runs (68 atoms): 227 to 273 s each on 16 vCPUs (AMD EPYC, Intel Xeon)."]}